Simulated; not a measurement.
{"formula": "Pt7InBi2P2", "space_group": "I4/mmm", "property": "relaxed structure and formation energy", "method": {"name": "r²SCAN", "program": "dft", "known_error": "On compounds other than oxides and halides in our tests, it missed measured formation enthalpies by 0.06 eV per atom and volumes by 1.6% on average. Its competing phases and elements may have used any of our builds. Put on one zero, their energies agreed within 0.13 meV per atom in nine of ten, but about one magnetic run in fifty ended in another state."}, "notes": ["A learned potential took the relaxation's first steps, and DFT finished it. No distortion of lower symmetry was looked for, except any that an order of spins or orbitals brings, so the crystal may be unstable against one.", "The values with spin–orbit coupling rest on a further run, with no atom moved. All the others leave it out. In our tests on four compounds of Pb, formation energies lay 0.12 eV per atom below measured enthalpies on average without the coupling, and 0.03 below with it.", "The hull is built from a list of measured and predicted phases of these elements, in the same method. Most of those were relaxed by a learned potential and then loosely by DFT, which in a few left the potential's cell as it was.", "In our tests the cohesive energies of 22 transition metals missed by 0.4 eV per atom on average, and a compound carries its elements' errors in proportion.", "Without spin–orbit coupling, which lowers free atoms of Tl, Pb, Bi and Po, the cohesive energy is too high.", "The states at the Fermi level are averaged over about 0.1 eV.", "A label such as Pt1 counts that element's sites, in the structure's order.", "Our list of phases has no other structure of this formula, so none was compared."], "values": {"formation_energy_eV_per_atom": -0.498, "energy_above_hull_meV_per_atom": 0, "cohesive_energy_eV_per_atom": 4.96, "band_gap_eV": 0.0, "states_at_fermi_level_per_eV_per_atom": 0.25, "unenhanced_sommerfeld_coefficient_mJ_per_K2_per_mol_of_atoms": 0.59, "density_g_per_cm3": 14.16, "volume_Å3_per_atom": 19.16, "magnetic_order": "none", "formation_energy_with_spin_orbit_eV_per_atom": -0.441, "band_gap_with_spin_orbit_eV": 0.0, "states_at_fermi_level_with_spin_orbit_per_eV_per_atom": 0.26, "dimensions_of_bonding": 3, "is_polar": false, "nearest_neighbours_Å": {"Pt–P": 2.29, "Pt–In": 2.79, "Pt–Bi": 2.84}, "neighbours": {"Pt1": "4 In at 2.79 Å and 8 Pt at 2.91 Å [cuboctahedron]", "Pt2": "1 P at 2.29 Å and 5 Bi at 2.84 Å", "Pt3": "2 P at 2.35 Å (114° apart), 6 Pt (4 at 2.79 and 2 at 2.91 Å) and 2 In at 2.91 Å", "In": "12 Pt (4 at 2.79 and 8 at 2.91 Å) [cuboctahedron]", "Bi": "5 Pt at 2.84 Å [square pyramid]", "P": "5 Pt (1 at 2.29 and 4 at 2.35 Å)"}, "shortest_distances_of_other_pairs_Å": {"Bi–Bi": 3.65, "In–In": 3.95}, "lowest_mixture_of_other_formulas": [{"formula": "Pt5InP", "space_group": "P4/mmm", "share_of_atoms": 0.583, "formation_energy_eV_per_atom": -0.511, "structure_is_from": "the Materials Project"}, {"formula": "PtBi", "space_group": "P6_3/mmc", "share_of_atoms": 0.167, "formation_energy_eV_per_atom": -0.277, "structure_is_from": "the Materials Project"}, {"formula": "PtBi2", "space_group": "Pbca", "share_of_atoms": 0.125, "formation_energy_eV_per_atom": -0.276, "structure_is_from": "the Materials Project"}, {"formula": "PtP2", "space_group": "Pa-3", "share_of_atoms": 0.125, "formation_energy_eV_per_atom": -0.794, "structure_is_from": "the Materials Project"}], "energy_above_that_mixture_meV_per_atom": -20}, "structure": {"cell": {"a": 3.951, "c": 29.455}, "sites": [["Pt", "2a", 0, 0, 0], ["Pt", "4e", 0, 0, 0.1936], ["Pt", "8g", 0, 0.5, 0.0725], ["In", "2b", 0, 0, 0.5], ["Bi", "4e", 0, 0, 0.2899], ["P", "4e", 0, 0, 0.1158]], "relaxed_in": "r²SCAN", "before_relaxation": {"source": "a calculated one from the Alexandria database", "space_group": "I4/mmm", "cell": {"a": 3.979, "c": 29.732}, "sites": [["Pt", "2a", 0, 0, 0], ["Pt", "4e", 0, 0, 0.1935], ["Pt", "8g", 0, 0.5, 0.0726], ["In", "2b", 0, 0, 0.5], ["Bi", "4e", 0, 0, 0.2899], ["P", "4e", 0, 0, 0.1158]]}}, "notes_on_the_results": {"notes": ["The formation energy is relative to fcc Pt, tetragonal In, rhombohedral Bi and black P (measured enthalpies usually start from red P or else from white P, which lies higher).", "No lower state came from starting with parallel spins."]}, "run_times": {"relaxation_and_ground_state": ["The learned potential PET-MAD, first guess at the structure, which DFT may not use (12 atoms): 15 s on 4 vCPUs (AMD EPYC).", "r²SCAN single point, 5 runs (12 atoms): from 12 s (243 k-points, light settings) to 24 s (243 k-points, spin-polarised, light settings) on 4 vCPUs (AMD EPYC), summing to 92 s.", "r²SCAN relaxation (12 atoms, 200 k-points, 6 steps): 11 s on 16 vCPUs (AMD EPYC).", "r²SCAN single point with band energies (12 atoms, 200 k-points, bands at 119 k-points): 16 s on 16 vCPUs (AMD EPYC).", "r²SCAN single point with density of states (12 atoms, 81 k-points, 648-point k-mesh for the density of states): 27 s on 4 vCPUs (AMD EPYC).", "r²SCAN+SOC single point with density of states (12 atoms, 81 k-points, 648-point k-mesh for the density of states): 27 s on 16 vCPUs (AMD EPYC).", "Together these used 23 vCPU-minutes."]}}